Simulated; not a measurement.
{"material": "amorphous Si₅₀Al₂₅Ti₂₅ oxide", "nominal_atomic_percent": {"Al": 8.7, "O": 65.22, "Si": 17.39, "Ti": 8.7}, "how_its_cells_were_made": "The learned potential PET-MAD-S 1.6 cooled 6 melts of about 100 atoms (starting temperature 3700 to 4200 K) at 81 to 93 K/ps, with its pressure corrected to DFT's, to 45% of their starting temperature, and then to 300 K in a few ps. VASP, in r²SCAN+rVV10 without spin, then relaxed each glass's atoms and volume at 0 K. Springs kept the hot anions from pairing. So fast a quench leaves more disorder than a real glass has, and the composition may really crystallise or unmix.", "cell": "Number 4 of 6. One cell's values scatter about the glass's.", "atoms_in_the_cell": {"Al": 8, "O": 64, "Si": 17, "Ti": 9}, "structure": {"method": "A learned potential's quench, last relaxed in r²SCAN+rVV10 by our DFT code.", "cubic_cell_side_angstrom": 10.956, "positions_angstrom": {"Al": [[10.07, 1.09, 10.36], [3.46, 10.33, 7.46], [9.89, 3.94, 8.97], [0.35, 10.96, 7.16], [6.86, 3.03, 7.38], [0.91, 3.4, 3.68], [0.55, 0.98, 2.38], [5.76, 1.55, 2.47]], "O": [[6.92, 0.93, 1.21], [4.28, 5.12, 10.12], [2.44, 2.19, 10.65], [3.28, 9.76, 4.44], [6.57, 10.16, 5.95], [1.73, 2.41, 2.32], [2.8, 2.95, 7.57], [6.53, 3.74, 10.69], [4.3, 8.31, 10.32], [10.47, 9.73, 8.03], [5.76, 4.12, 8.17], [7.13, 6.57, 7.13], [6.51, 6.71, 4.56], [10.71, 0.94, 0.94], [0.8, 9.86, 5.6], [9.12, 8.76, 5.29], [3.04, 8.66, 7.29], [6.3, 3.01, 3.24], [8.47, 7.89, 9.01], [4.32, 0.49, 6.31], [1.73, 5.46, 10.5], [6.63, 1.83, 6.13], [1.87, 3.55, 5.23], [8.66, 3.85, 7.55], [10.39, 1.2, 6.3], [6.27, 9.95, 10.59], [6.0, 8.49, 8.4], [2.33, 5.94, 7.41], [9.0, 3.03, 5.11], [0.42, 7.7, 9.88], [8.67, 6.46, 2.45], [3.43, 6.75, 1.15], [4.37, 10.55, 8.89], [10.6, 7.21, 6.96], [6.62, 6.16, 9.64], [10.86, 4.72, 3.2], [8.22, 9.3, 1.26], [0.64, 3.5, 8.55], [10.77, 1.93, 3.74], [9.27, 2.72, 10.1], [1.79, 7.39, 5.33], [6.5, 4.37, 5.66], [8.75, 5.58, 5.39], [4.66, 5.03, 3.91], [10.12, 5.45, 9.74], [0.26, 1.0, 9.05], [6.01, 7.4, 1.25], [10.73, 7.31, 3.71], [3.22, 4.17, 1.32], [10.85, 4.62, 6.4], [1.1, 10.42, 2.98], [2.07, 0.53, 7.48], [4.3, 9.39, 1.7], [4.23, 1.72, 1.67], [6.77, 9.02, 3.4], [4.29, 6.74, 5.95], [10.92, 6.41, 1.19], [5.57, 0.42, 3.91], [8.68, 0.47, 4.31], [2.09, 1.02, 4.79], [7.0, 1.9, 8.79], [8.51, 0.29, 10.37], [4.41, 7.66, 3.48], [4.44, 2.76, 5.07]], "Si": [[5.53, 3.76, 4.42], [3.16, 5.41, 0.28], [9.35, 4.25, 6.08], [5.78, 4.77, 9.63], [5.22, 9.37, 9.51], [2.97, 2.59, 1.21], [9.68, 1.57, 4.92], [1.8, 10.42, 4.41], [4.87, 6.52, 4.47], [7.06, 7.29, 8.56], [2.85, 7.26, 6.54], [7.22, 5.87, 5.72], [10.31, 6.16, 2.66], [5.79, 0.59, 5.6], [7.52, 10.51, 0.45], [0.3, 6.25, 10.59], [4.49, 7.94, 0.91]], "Ti": [[7.45, 2.19, 10.4], [1.58, 4.36, 7.01], [7.9, 9.81, 4.73], [3.03, 2.03, 5.91], [10.22, 8.07, 8.51], [7.51, 7.83, 2.12], [4.74, 9.44, 3.42], [1.76, 2.02, 8.95], [0.03, 7.99, 5.37]]}}, "density": {"method": "The volume that VASP's r²SCAN+rVV10 gave after the learned potential's quench.", "known_error": "It was 4% from the measured density (root mean square) in 45 oxide glasses and dense films.", "g_per_cm3": 2.71}, "thermal_conductivity": {"method": "Calculated by the harmonic theory of Allen and Feldman, in r²SCAN+rVV10 without spin, by our plane-wave PAW DFT code. That relaxed the cell's atoms again at its volume, to 0.003 eV/Å, and found its force constants by perturbation theory, at 500 eV and Γ. They were interpolated to 4×4×4 wavevectors, with the long-ranged forces of the Born charges. A mode's diffusivity sums its couplings to the others by the heat flux, and we gave that sum's delta function a Gaussian's standard deviation of 1.4 meV, which is four spacings of the lower half of the modes. The modes have Bose–Einstein statistics, and the structure is frozen at every temperature. Anharmonicity, the long free paths of sound waves, any electrons' heat and a film's interfaces are left out.", "known_error": "It usually reads low, and it failed its check on films. For about 55 bulk oxide glasses at room temperature, it gave a median 0.8 of the measured value, and 0.65 to 1.1 for eight in ten. About a quarter of those were measured as diffusivities, which we multiplied by our own heat capacities. For 19 oxide and nitride films the median was 0.8 too, but that range was 0.5 to 1.6, and it predicted the changes between one laboratory's films no better than assuming none. In–Zn and In–Ga–Zn oxides read 0.45 to 0.75, and no oxide of Hf or Zr could be checked. Other temperatures are nearly unchecked, and the cold values can be much lower still, as Si₃N₄'s was at 100 K.", "at_300_k_w_per_m_k": 0.889, "along_x_y_and_z_at_300_k_w_per_m_k": [0.893, 0.948, 0.826], "by_temperature_w_per_m_k": {"100 K": 0.433, "150 K": 0.609, "200 K": 0.733, "250 K": 0.822, "300 K": 0.889, "400 K": 0.979, "500 K": 1.04, "600 K": 1.07}}, "dielectric_response": {"method": "Perturbation theory in r²SCAN+rVV10 by our DFT code, on a shifted 2×2×2 mesh, with the ions' part from the harmonic modes at Γ. One soft mode can dominate that part in a cell.", "known_error": "These weren't themselves checked against measurements. In 356 oxide cells both constants were a median 2% above those of a method in VASP, whose static constant erred by about 25% against measured oxides. That one was 1.6 to 1.8 times too high for five of nine films with much La or Zr, and only 0.4 to 0.6 of the four highest measured constants, those of Nb₂O₅, SrTa₂O₆, LaLuO₃ and a bismuth borate.", "electronic_dielectric_constant": 2.83, "static_dielectric_constant": 6.85, "mean_born_charges_e": {"Al": 2.83, "O": -1.84, "Si": 3.51, "Ti": 3.93}}, "run_times": ["r²SCAN+rVV10 relaxation, perturbation theory with a field and Allen–Feldman sums in our DFT code (98 atoms): 423 s on 16 vCPUs (AMD EPYC)."]}